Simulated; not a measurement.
{"formula": "BaPdGe2", "space_group": "Pmmn", "property": "Bader charges", "method": {"name": "r²SCAN, with Bader's analysis of the density", "program": "our DFT code", "known_error": "In our tests on over 100 crystals, our DFT code's and VASP's mean charges of an element differed by 0.01 e in the median, and by about 0.3 e at most, in perchlorates, where our DFT code's match a calculation with all the electrons."}, "notes": ["A Bader charge is not an oxidation state: in a salt it's usually smaller, and in an alloy it also counts how the atoms share the space.", "Our own script averages the atoms' charges, and gives any maximum of the density on a bond between two like atoms of a non-metal or metalloid to those atoms.", "Electrons between the atoms, as in an electride, count as an atom's unless the density has a maximum there."], "values": {"mean_charges_e": {"Ba": 1.23, "Pd": -0.7, "Ge": -0.27}, "mean_basin_volumes_Å3": {"Ba": 28.6, "Pd": 22.6, "Ge": 22.9}}, "structure": {"origin_choice": 2, "cell": {"a": 4.303, "b": 6.953, "c": 6.481}, "sites": [["Ba", "2a", 0.25, 0.25, 0.1302], ["Pd", "2b", 0.25, 0.75, 0.4151], ["Ge", "4e", 0.25, 0.0528, 0.6469]], "relaxed_in": "r²SCAN", "starting_structure": "a calculated one from the Alexandria database"}, "ground_state": {"method": "r²SCAN", "program": "our DFT code", "energy_above_hull_meV_per_atom": 17, "magnetic_order": "none"}, "run_times": {"this_property": ["Our DFT code, r²SCAN single point with Bader charges (8 atoms, 480 k-points): 37 s on 4 vCPUs (AMD EPYC)."]}}